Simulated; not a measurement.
{"formula": "La2Pd4ZnAl3", "space_group": "P-4m2", "property": "optical response and colour of a metal", "method": {"name": "r²SCAN", "program": "dft", "known_error": "In our tests on 21 metals, its reflectance near 633 nm missed the measured one by 4 percentage points in the median, but by 19 to 28 in copper, TiN and AuAl₂, and in an earlier test by 38 in VN."}, "notes": ["The spectrum is that of independent particles, without local fields or spin–orbit coupling. The free electrons' damping isn't calculated, but taken as 0.1 eV. The transitions between bands are smeared by 0.1 eV, and their lifetimes, which would smooth peaks and dips, are left out.", "A reflectance is a flat surface's at normal incidence, and the colour is that of its mirror reflection in daylight. They and ε are means over polarisations. The film is free-standing and has that mean ε, and the sunlight is AM1.5G. The sphere is far smaller than the wavelength, and a value for a range is a mean over photon energy. The dip is the lowest clear local minimum from 390 to 750 nm, and its place is only rough.", "r²SCAN misplaces the f levels of La, so the transitions from or to them are unreliable.", "The lowest plasmon is taken as the first energy at which ε₁ rises through zero with an ε₂ under 2, or under 5 if that zero is sharp. The strongest peak of energy loss can lie far higher. Over 8 eV ε₁ often grazes zero, so the plasmon can be many eV wide, and another zero could have counted. Its energy hasn't been tested against measurement."], "values": {"unscreened_plasma_energy_of_free_electrons_eV": 4.09, "least_unscreened_plasma_energy_over_polarisations_eV": 2.74, "polarisation_of_plasmon_and_onset": "across c", "lowest_plasmon_eV": 11.89, "interband_onset_eV": null, "reflectance_percent": {"450 nm": 48, "550 nm": 61, "633 nm": 64, "650 nm": 64}, "permittivity_at_633_nm": {"ε1": -8.7, "ε2": 13}, "dip_in_reflectance": {"wavelength_nm": 410, "reflectance_percent": 34}, "interband_ε2": {"0.5 eV": 94, "0.75 eV": 55, "1 eV": 35, "1.25 eV": 25, "1.5 eV": 16, "2 eV": 12, "3 eV": 6.1, "5 eV": 5.7}, "plasmonic_quality_−ε1/ε2_at_633_nm": 0.68, "colour_CIELAB": {"L*": 82, "a*": -3, "b*": 12, "C*": 13}, "sunlight_absorbed_by_an_opaque_piece_percent": 34, "daylight_through_a_10_nm_film_percent": 36, "width_of_hyperbolic_range_eV": 0.0, "absorption_of_a_small_sphere_in_water_um2_per_um3": {"400 to 700 nm": 30, "700 to 1350 nm": 5.0}, "mean_interband_ε2_from_800_to_2500_nm": 41}, "structure": {"cell": {"a": 4.434, "c": 10.004}, "sites": [["La", "2g", 0, 0.5, 0.25], ["Pd", "1a", 0, 0, 0], ["Pd", "1b", 0.5, 0.5, 0], ["Pd", "2g", 0, 0.5, 0.6296], ["Zn", "1c", 0.5, 0.5, 0.5], ["Al", "1d", 0, 0, 0.5], ["Al", "2g", 0, 0.5, 0.8806]], "relaxed_in": "r²SCAN", "starting_structure": "a calculated one from the Alexandria database"}, "ground_state": {"method": "r²SCAN", "program": "dft", "energy_above_hull_meV_per_atom": 13, "magnetic_order": "none"}, "notes_on_the_results": {"notes": ["The free electrons' plasma energy is 4.09 eV (4.6 across c and 2.7 along c). The plasmon is given for light polarised across c, where the crystal conducts best. That polarisation's ε₁ first rises through zero at 3.40 eV, but with an ε₂ of 6.2 that is too damped to count as a plasmon. The lowest zero that is sharp, or has little loss, is the plasmon at 11.89 eV.", "Up to 8 eV, the mean ε₂ of the transitions between bands has a local peak of 8.1 at 3.7 eV. For light polarised across c, the ε₂ of the transitions between bands is already over 1 at 0.3 eV, the lowest energy that is looked at, so no onset is given. A clear window, in which it stays under 1 just above the plasmon, is looked for only where the plasmon lies under 5 eV.", "At 633 nm, depending on the polarisation, it reflects 63% across c and 65% along c, a contrast of 2 points.", "Between 0.5 and 5 eV, a small sphere of it in water absorbs with its most prominent peak at 2.84 eV, where its cross-section for each volume is 51 μm² per μm³ and ε is −2.7 + 5.3i for the polarisation that absorbs most. By 5 eV that cross-section has risen further, to 79. The sphere's plasmon needs ε₁ near −3.5 and a small ε₂.", "From 2.90 eV to 3.39 eV, ε₁ is negative for one polarisation and positive for another, and that is the widest of several such stretches. But to count as hyperbolic it has to be larger in size than ε₂ in both, and no such range is 0.05 eV wide. Within that stretch it comes nearest at 2.97 eV, where ε is −0.73 + 5.6i across c and 0.92 + 6.6i along c."]}, "run_times": {"this_property": ["r²SCAN single point with independent-particle optics (10 atoms, 294 k-points, 147-point k-mesh for the optics, 163 bands, k·p interpolation between the k-points): 90 s on 4 vCPUs (AMD EPYC)."]}}